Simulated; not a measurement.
{"formula": "Ta2RhAu", "space_group": "P4mm", "property": "optical response and colour of a metal", "method": {"name": "r²SCAN", "program": "dft", "known_error": "In our tests on 21 metals, its reflectance near 633 nm missed the measured one by 4 percentage points in the median, but by 19 to 28 in copper, TiN and AuAl₂, and in an earlier test by 38 in VN."}, "notes": ["The spectrum is that of independent particles, without local fields or spin–orbit coupling. The free electrons' damping isn't calculated, but taken as 0.1 eV. The transitions between bands are smeared by 0.1 eV, and their lifetimes, which would smooth peaks and dips, are left out.", "A reflectance is a flat surface's at normal incidence, and the colour is that of its mirror reflection in daylight. They and ε are means over polarisations. The film is free-standing and has that mean ε, and the sunlight is AM1.5G. The sphere is far smaller than the wavelength, and a value for a range is a mean over photon energy.", "r²SCAN puts the filled d bands of Au too high, so any transitions from them begin too low, in a true metal by some tenths of an eV.", "The lowest plasmon is taken as the first energy at which ε₁ rises through zero with an ε₂ under 2, or under 5 if that zero is sharp. The strongest peak of energy loss can lie far higher. Over 8 eV ε₁ often grazes zero, so the plasmon can be many eV wide, and another zero could have counted. Its energy hasn't been tested against measurement."], "values": {"unscreened_plasma_energy_of_free_electrons_eV": 4.23, "least_unscreened_plasma_energy_over_polarisations_eV": 2.62, "polarisation_of_plasmon_and_onset": "across c", "lowest_plasmon_eV": 14.73, "interband_onset_eV": null, "reflectance_percent": {"450 nm": 55, "550 nm": 52, "633 nm": 52, "650 nm": 51}, "permittivity_at_633_nm": {"ε1": 12, "ε2": 24}, "interband_ε2": {"0.5 eV": 32, "0.75 eV": 39, "1 eV": 30, "1.25 eV": 34, "1.5 eV": 19, "2 eV": 25, "3 eV": 23, "5 eV": 11}, "colour_CIELAB": {"L*": 78, "a*": -1, "b*": -2, "C*": 2}, "sunlight_absorbed_by_an_opaque_piece_percent": 44, "daylight_through_a_10_nm_film_percent": 17, "width_of_hyperbolic_range_eV": 0.0, "absorption_of_a_small_sphere_in_water_um2_per_um3": {"400 to 700 nm": 8.9, "700 to 1350 nm": 4.6}, "mean_interband_ε2_from_800_to_2500_nm": 32}, "structure": {"cell": {"a": 3.299, "c": 6.147}, "sites": [["Ta", "1a", 0, 0, 0], ["Ta", "1b", 0.5, 0.5, 0.2856], ["Rh", "1a", 0, 0, 0.4922], ["Au", "1b", 0.5, 0.5, 0.7596]], "relaxed_in": "r²SCAN", "starting_structure": "a calculated one from the Alexandria database"}, "ground_state": {"method": "r²SCAN", "program": "dft", "energy_above_hull_meV_per_atom": 26, "magnetic_order": "none"}, "notes_on_the_results": {"notes": ["The free electrons' plasma energy is 4.23 eV (4.8 across c and 2.6 along c). The plasmon is given for light polarised across c, where the crystal conducts best. That polarisation's ε₁ first rises through zero at 0.95 eV, but with an ε₂ of 33 that is too damped to count as a plasmon. The lowest zero that is sharp, or has little loss, is the plasmon at 14.73 eV.", "Up to 8 eV, the mean ε₂ of the transitions between bands has local peaks of 41 at 0.7 eV and 26 at 2.4 eV. For light polarised across c, the ε₂ of the transitions between bands is already over 1 at 0.3 eV, the lowest energy that is looked at, so no onset is given. A clear window, in which it stays under 1 just above the plasmon, is looked for only where the plasmon lies under 5 eV.", "At 633 nm, depending on the polarisation, it reflects 55% across c and 47% along c, a contrast of 8 points.", "Between 0.5 and 5 eV, a small sphere of it in water absorbs with its most prominent peak at 1.48 eV, where its cross-section for each volume is 7.0 μm² per μm³ and ε is 1.5 + 19i for the polarisation that absorbs most. By 5 eV that cross-section has risen further, to 45. The sphere's plasmon needs ε₁ near −3.5 and a small ε₂.", "From 2.85 eV to 3.79 eV, ε₁ is negative for one polarisation and positive for another, and that is the widest of several such stretches. But to count as hyperbolic it has to be larger in size than ε₂ in both, and no such range is 0.05 eV wide. Within that stretch it comes nearest at 3.20 eV, where ε is −3.6 + 18i across c and 5.7 + 23i along c."]}, "run_times": {"this_property": ["r²SCAN single point with independent-particle optics (4 atoms, 968 k-points, 484-point k-mesh for the optics, 68 bands, k·p interpolation between the k-points): 45 s on 4 vCPUs (AMD EPYC)."]}}